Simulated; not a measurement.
{"material": "amorphous SiO₂/largely crystalline HfO₂ with an oxide layer of 75% Rb and 25% Mg", "family": "dipole layers between amorphous silica and largely crystalline hafnia", "design": {"dopant": "Rb", "codopant": "Mg", "share": 25}, "added_cations_1e14_per_cm2": {"Mg": 1.81, "Rb": 5.44}, "method": "Learned potentials made this structure. NEP89 quenched the two films, and PET-MAD relaxed them, and then, with every mass set to 25 u, melted the middle of the stack at 5000 K, held it at 3200 K for 4.5 ps, cooled it to 1400 K in 9 ps and then to 100 K, and relaxed it. r²SCAN at 500 eV (PAW, Γ point, dipole correction) then relaxed it for up to 12 steps, towards 0.12 eV/Å. Atoms tagged 0 stayed where the potentials put them, and those tagged 2 moved as one body. The undoped stacks' and crystalline oxides' values were calculated beforehand in the DFT code, with the same PAW files. A threshold shift is the vacuum step of a blank, which is the same stack with a layer of HfO₂, less this stack's.", "check_against_measurements": "This method missed its check: for six elements, differences between mean shifts were 0.32 V off, where 0.25 was allowed and predicting no change gives 0.44. That supports a large change's direction, and not its size. The other quantities are unchecked. No measured shift was compared for Rb.", "limits": "There is no silicon channel, gate metal or fixed charge, and the layer was put at the interface by hand. The potentials have no explicit long-range electrostatics. PET-MAD's energies favour large dipoles more than r²SCAN's do, so it probably exaggerates differences between layers. The slab's free faces can set its gap. The melt's height is fixed by an assumed volume for each oxide, which the added thickness mostly repeats.", "note": "This is one small glass. Its step scatters from glass to glass by 0.6 to 1.2 V, depending on the layer, so only the mean of many is a prediction. A state's shares are as the DFT code divides it among the atoms, and another division would give other shares.", "zero_of_the_shifts": "The blank only adds HfO₂ to HfO₂, which should shift nothing, yet its vacuum step lies 0.26 ± 0.05 V from that of the stack with no layer, for an unknown cause. So the zero of these shifts is unsure by about that much, and those from the blank were mostly more negative than the measured ones.", "threshold_shift_of_all_cells_V": {"mean": -1.719, "standard_error": 0.12, "cells": 122, "mean_from_the_stack_with_no_layer": -1.463}, "r2SCAN": {"vacuum_step_hafnia_less_silica_eV": 0.312, "slab_gap_eV": 2.824, "highest_filled_state_shares": {"O": 0.91, "Si": 0.0, "Hf": 0.08, "Rb": 0.01, "Mg": 0.0}, "lowest_empty_state_shares": {"O": 0.62, "Si": 0.17, "Hf": 0.02, "Rb": 0.17, "Mg": 0.02}, "threshold_shift_V": -1.934, "largest_force_left_eV_per_angstrom": 0.079, "dopants": {"Mg": {"effective_coordination_number": 4.46, "oxygen_bond_angstrom": 2.024, "share_of_its_oxygens_on_Si": 0.75, "share_of_its_oxygens_on_Hf": 0.5}, "Rb": {"effective_coordination_number": 5.61, "oxygen_bond_angstrom": 2.884, "share_of_its_oxygens_on_Si": 0.34, "share_of_its_oxygens_on_Hf": 0.72}}, "Si_O_Si_bridges": 45, "oxygens_on_one_Si": 6, "O_O_bonds": 0}, "structure_from_the_learned_potentials": {"cell_angstrom": [10.5, 10.5, 29.0], "elements": "O Si O Si O O O Si Si Si Si O O O O O O O Si O O O O O O O O Si Si O O O Si Si Si Si O O O O O Si O Si Si O O Si O O O Si Si Si O O Si O O O O O O O O O O Si Si O O Si O O O O Hf O Hf O Hf O O O O O O O Hf O O O O Hf O Hf Hf Hf Hf Hf O O O O O O O O Hf Hf O O O O O O O O Hf Hf O O Hf O Hf O O Hf O Hf O Hf O O Hf O Hf O Hf Hf O Hf O O O Rb Rb Rb Rb O O Mg O Mg Rb Rb O", "tags": "1110001101110111100011001101110100101100111100011110000000010000010000011221121111111212211212212211222212111121112221121222222221121121221211221111111111111", "positions_angstrom": [[8.055, 1.768, 12.974], [3.239, 3.335, 13.895], [5.851, 0.635, 11.831], [8.991, 2.382, 6.456], [5.299, 9.043, 7.355], [9.316, 6.219, 5.37], [3.228, 10.414, 12.47], [7.522, 0.796, 11.824], [4.609, 7.704, 7.938], [2.14, 4.974, 11.515], [4.28, 1.136, 12.047], [1.698, 0.13, 10.37], [9.418, 9.768, 7.718], [0.551, 9.497, 12.351], [7.044, 5.415, 9.772], [3.425, 5.935, 11.618], [4.504, 4.994, 9.536], [3.86, 3.095, 8.244], [1.38, 1.75, 6.815], [6.755, 5.609, 5.363], [2.277, 3.815, 12.635], [4.514, 7.672, 9.561], [10.026, 8.776, 5.369], [5.055, 3.831, 6.104], [5.825, 4.289, 11.757], [6.19, 2.911, 9.473], [8.08, 2.36, 7.81], [4.017, 7.427, 11.1], [9.7, 5.866, 11.622], [0.812, 5.788, 11.857], [10.437, 7.407, 7.568], [8.057, 1.415, 10.393], [5.292, 5.45, 6.036], [2.692, 6.386, 6.387], [2.755, 1.014, 9.508], [8.342, 5.941, 8.996], [5.134, 7.557, 12.206], [9.598, 5.68, 9.982], [0.071, 2.704, 6.729], [8.96, 0.892, 5.752], [2.051, 4.329, 9.997], [2.034, 9.675, 11.628], [8.386, 9.864, 11.877], [9.684, 8.915, 11.575], [9.948, 10.167, 6.22], [8.339, 5.241, 7.555], [8.464, 3.611, 5.537], [7.233, 1.757, 9.036], [9.308, 7.419, 12.082], [2.615, 8.261, 11.199], [4.156, 2.166, 13.253], [4.161, 2.634, 6.722], [5.199, 0.071, 7.87], [8.218, 5.172, 5.936], [0.951, 0.298, 6.217], [2.693, 2.35, 6.05], [10.4, 7.28, 5.937], [2.547, 5.174, 7.48], [3.906, 0.121, 8.849], [10.156, 8.814, 10.024], [8.208, 7.57, 8.837], [5.4, 6.366, 7.403], [3.919, 6.022, 5.353], [6.625, 0.3, 8.578], [1.715, 1.569, 8.379], [3.592, 1.803, 10.697], [4.995, 1.237, 6.744], [9.597, 8.398, 8.568], [3.162, 4.442, 8.808], [3.12, 7.67, 7.281], [1.366, 6.71, 5.536], [5.882, 4.37, 10.157], [5.904, 2.966, 19.92], [1.944, 9.732, 23.643], [1.946, 6.234, 23.647], [9.842, 2.534, 15.278], [4.683, 4.458, 19.097], [1.943, 2.731, 23.643], [5.896, 4.343, 15.806], [0.876, 4.559, 17.385], [7.817, 9.858, 17.277], [3.084, 5.82, 19.553], [8.593, 1.12, 18.577], [6.181, 5.991, 19.988], [7.667, 3.584, 16.542], [4.35, 4.484, 21.633], [6.604, 5.542, 14.338], [9.599, 4.49, 21.632], [3.095, 7.982, 23.219], [6.95, 8.156, 16.632], [0.031, 9.735, 20.058], [9.603, 7.982, 21.634], [8.417, 10.394, 15.31], [3.092, 0.982, 23.216], [6.87, 0.984, 21.83], [1.512, 4.556, 19.304], [0.509, 9.732, 22.114], [5.76, 6.234, 22.118], [2.984, 8.072, 19.738], [6.24, 7.509, 18.374], [9.596, 0.988, 21.631], [1.624, 4.484, 21.829], [9.636, 9.736, 23.582], [9.634, 2.736, 23.583], [0.892, 1.307, 17.609], [9.637, 6.234, 23.589], [5.423, 5.708, 17.422], [6.869, 9.314, 19.007], [10.103, 8.005, 19.169], [8.318, 5.338, 20.082], [6.874, 4.485, 21.827], [0.017, 6.027, 20.031], [9.624, 9.036, 17.555], [6.362, 2.863, 14.49], [4.346, 0.983, 21.633], [7.197, 6.233, 23.646], [4.387, 9.735, 23.591], [3.013, 3.365, 18.92], [0.876, 2.842, 16.405], [8.341, 0.984, 23.215], [4.376, 8.197, 18.38], [4.387, 6.231, 23.587], [8.346, 7.983, 23.217], [1.629, 7.983, 21.827], [3.092, 4.481, 23.217], [7.193, 2.736, 23.644], [6.877, 7.982, 21.829], [5.756, 2.735, 22.117], [7.195, 9.732, 23.644], [7.084, 2.551, 18.239], [1.407, 7.71, 18.494], [5.757, 9.732, 22.118], [6.759, 1.097, 16.818], [5.246, 3.236, 17.485], [0.507, 2.734, 22.114], [8.447, 3.872, 18.978], [8.344, 4.484, 23.217], [1.621, 0.983, 21.826], [10.376, 1.061, 19.327], [0.509, 6.235, 22.117], [2.627, 9.844, 20.069], [7.928, 1.822, 15.202], [4.352, 7.989, 21.636], [4.383, 2.733, 23.586], [2.33, 2.714, 15.067], [9.004, 6.008, 16.138], [2.966, 6.663, 16.462], [6.995, 8.361, 13.945], [0.584, 9.953, 15.444], [0.497, 2.85, 20.02], [8.37, 6.851, 18.796], [5.118, 5.706, 13.005], [8.927, 4.757, 12.418], [7.278, 3.961, 13.066], [10.464, 2.397, 11.648], [4.039, 0.792, 18.464], [4.078, 4.604, 14.45]]}, "structure_after_r2SCAN": {"cell_angstrom": [10.5, 10.5, 29.0], "elements": "O Si O Si O O O Si Si Si Si O O O O O O O Si O O O O O O O O Si Si O O O Si Si Si Si O O O O O Si O Si Si O O Si O O O Si Si Si O O Si O O O O O O O O O O Si Si O O Si O O O O Hf O Hf O Hf O O O O O O O Hf O O O O Hf O Hf Hf Hf Hf Hf O O O O O O O O Hf Hf O O O O O O O O Hf Hf O O Hf O Hf O O Hf O Hf O Hf O O Hf O Hf O Hf Hf O Hf O O O Rb Rb Rb Rb O O Mg O Mg Rb Rb O", "tags": "1110001101110111100011001101110100101100111100011110000000010000010000011221121111111212211212212211222212111121112221121222222221121121221211221111111111111", "positions_angstrom": [[8.043, 1.696, 12.934], [3.322, 3.299, 13.853], [5.87, 0.576, 11.759], [8.991, 2.382, 6.456], [5.299, 9.043, 7.355], [9.316, 6.219, 5.37], [3.249, 10.38, 12.432], [7.539, 0.746, 11.771], [4.609, 7.704, 7.938], [2.162, 4.949, 11.499], [4.311, 1.096, 12.007], [1.694, 0.128, 10.362], [9.418, 9.768, 7.718], [0.564, 9.464, 12.34], [7.044, 5.415, 9.761], [3.424, 5.937, 11.589], [4.511, 4.999, 9.509], [3.86, 3.095, 8.244], [1.38, 1.75, 6.815], [6.755, 5.609, 5.363], [2.36, 3.789, 12.595], [4.518, 7.675, 9.552], [10.026, 8.776, 5.369], [5.055, 3.831, 6.104], [5.811, 4.29, 11.731], [6.193, 2.909, 9.456], [8.08, 2.36, 7.81], [4.007, 7.426, 11.086], [9.723, 5.822, 11.593], [0.827, 5.741, 11.868], [10.437, 7.407, 7.568], [8.089, 1.403, 10.368], [5.292, 5.45, 6.036], [2.692, 6.386, 6.387], [2.75, 1.014, 9.51], [8.342, 5.941, 8.996], [5.111, 7.579, 12.198], [9.619, 5.684, 9.951], [0.071, 2.704, 6.729], [8.96, 0.892, 5.752], [2.05, 4.321, 9.98], [2.037, 9.658, 11.603], [8.396, 9.811, 11.808], [9.706, 8.873, 11.559], [9.948, 10.167, 6.22], [8.339, 5.241, 7.555], [8.464, 3.611, 5.537], [7.242, 1.754, 9.038], [9.337, 7.376, 12.065], [2.595, 8.242, 11.151], [4.23, 2.121, 13.214], [4.161, 2.634, 6.722], [5.199, 0.071, 7.87], [8.218, 5.172, 5.936], [0.951, 0.298, 6.217], [2.693, 2.35, 6.05], [10.4, 7.28, 5.937], [2.547, 5.174, 7.48], [3.906, 0.121, 8.849], [10.193, 8.778, 10.01], [8.208, 7.57, 8.837], [5.4, 6.366, 7.403], [3.919, 6.022, 5.353], [6.625, 0.3, 8.578], [1.715, 1.569, 8.379], [3.602, 1.796, 10.684], [4.995, 1.237, 6.744], [9.597, 8.398, 8.568], [3.162, 4.442, 8.808], [3.12, 7.67, 7.281], [1.366, 6.71, 5.536], [5.882, 4.368, 10.14], [5.996, 2.947, 19.795], [2.066, 9.718, 23.492], [2.067, 6.221, 23.496], [9.907, 2.555, 15.095], [4.752, 4.459, 18.998], [2.065, 2.718, 23.492], [5.986, 4.354, 15.755], [0.939, 4.542, 17.236], [7.885, 9.85, 17.186], [3.156, 5.812, 19.411], [8.662, 1.101, 18.467], [6.27, 5.97, 19.849], [7.761, 3.582, 16.44], [4.471, 4.471, 21.482], [6.665, 5.557, 14.251], [9.721, 4.476, 21.481], [3.217, 7.969, 23.068], [7.006, 8.16, 16.532], [0.125, 9.719, 19.908], [9.725, 7.968, 21.483], [8.528, 10.398, 15.225], [3.214, 0.969, 23.065], [6.992, 0.971, 21.679], [1.59, 4.538, 19.158], [0.631, 9.719, 21.963], [5.882, 6.22, 21.967], [3.072, 8.072, 19.618], [6.317, 7.502, 18.28], [9.718, 0.975, 21.48], [1.746, 4.471, 21.678], [9.758, 9.723, 23.431], [9.756, 2.723, 23.432], [0.914, 1.287, 17.465], [9.759, 6.22, 23.438], [5.472, 5.716, 17.314], [6.94, 9.302, 18.918], [10.19, 7.983, 19.046], [8.424, 5.312, 19.962], [6.996, 4.472, 21.676], [0.119, 6.003, 19.872], [9.673, 8.987, 17.43], [6.409, 2.861, 14.427], [4.468, 0.97, 21.482], [7.318, 6.22, 23.495], [4.508, 9.721, 23.44], [3.099, 3.36, 18.765], [0.908, 2.822, 16.286], [8.463, 0.971, 23.064], [4.454, 8.186, 18.246], [4.508, 6.218, 23.436], [8.468, 7.97, 23.066], [1.751, 7.97, 21.676], [3.214, 4.468, 23.066], [7.315, 2.722, 23.493], [6.998, 7.969, 21.678], [5.878, 2.722, 21.966], [7.317, 9.719, 23.493], [7.172, 2.54, 18.147], [1.489, 7.726, 18.347], [5.879, 9.719, 21.967], [6.819, 1.084, 16.721], [5.341, 3.233, 17.377], [0.628, 2.721, 21.963], [8.557, 3.849, 18.86], [8.466, 4.471, 23.066], [1.742, 0.97, 21.676], [10.445, 1.047, 19.222], [0.63, 6.221, 21.966], [2.71, 9.846, 19.906], [7.98, 1.812, 15.126], [4.473, 7.976, 21.485], [4.505, 2.72, 23.435], [2.376, 2.649, 14.974], [9.12, 6.046, 16.019], [3.037, 6.666, 16.359], [7.012, 8.385, 13.901], [0.71, 9.823, 15.469], [0.595, 2.838, 19.87], [8.451, 6.825, 18.674], [5.151, 5.722, 12.99], [8.948, 4.695, 12.358], [7.28, 3.972, 13.026], [10.564, 2.263, 12.185], [4.136, 0.799, 18.352], [4.136, 4.578, 14.401]]}, "run_times": ["melt and quench of 2 cells with the learned potential PET-MAD, 64 runs (157 atoms): 2,213 to 6,063 s each on 4 vCPUs (AMD EPYC, Intel Xeon).", "r²SCAN relaxation, 122 runs (157 atoms): 121 to 1,077 s each on 16 vCPUs (AMD EPYC, Intel Xeon).", "HSE06 single point, 4 runs (157 atoms): 434 to 821 s each on 16 vCPUs (AMD EPYC, Intel Xeon)."]}